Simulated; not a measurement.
{"series": "CH3C(CH2)N* → CH3CCH2* + N*, on the clean faces of conductors", "what_changes": "the face", "about": "These values are gathered from the members' own records, and the series may have further members that aren't given here. A pair of members is compared in the methods that have both. The methods disagree on it if two put it in opposite orders, each by more than any stated margin, and it's otherwise too close to tell if one is within that margin. Signs are counted likewise. A percentage is null where the mean size is within the margin. Agreement between methods doesn't show that they're right.", "quantities": [{"quantity": "the reaction's energy, in eV", "methods_and_checks": ["Plane-wave PAW DFT. rev-vdW-DF2 made the structures and vibrations, from starts that learned potentials proposed, and r²SCAN+rVV10, optB88-vdW and RPBE are single points on those structures. optB88-vdW is close kin to rev-vdW-DF2, so their agreement shows little, and RPBE has no dispersion, so it binds large fragments too weakly. A star marks what is adsorbed. Each fragment is alone in its cell on a clean face, where a film that grows is crowded and rough. Energies are electronic, with no zero-point energy unless they say so. Against 9 binding energies of H, O and small molecules on Ru, Rh and Ir, derived from measurements, the mean absolute error was 0.33 eV (29% of the mean size) in rev-vdW-DF2, 0.49 (43%) in r²SCAN+rVV10, 0.33 (29%) in optB88-vdW and 0.29 (25%) in RPBE. In rev-vdW-DF2, all of them were too strong. RPBE's error is mostly that of NH₃ and two alkanes, which it binds too weakly or not at all. In rev-vdW-DF2, 7 differences between them of over 0.2 eV (0.61 on average) were 25% off, and 100% had the right sign. So rev-vdW-DF2 missed our pass mark (0.2 eV and 25%, with differences under 50% off and 85% right in sign). Trends between faces are barely tested. No measured case had a halogen, a precursor or a large ligand, or was on Mo or a compound."], "members": [{"member": "ε-TaN(10-11)", "rev-vdW-DF2": -0.13, "r²SCAN+rVV10": -0.15, "optB88-vdW": -0.17, "RPBE": -0.13}, {"member": "θ-CuAl₂(001)", "rev-vdW-DF2": -0.44, "r²SCAN+rVV10": -0.37, "optB88-vdW": -0.6, "RPBE": -0.46}], "agreement": {"margin": 0.05, "all methods but RPBE": {"on_each_member's_sign": {"agree": 2, "disagree": 0}, "on_each_pair's_order": {"agree": 1, "disagree": 0}}, "all methods": {"on_each_member's_sign": {"agree": 2, "disagree": 0}, "on_each_pair's_order": {"agree": 1, "disagree": 0}}, "r²SCAN+rVV10 against rev-vdW-DF2": {"on_each_member's_sign": {"agree": 2, "disagree": 0}, "on_each_pair's_order": {"agree": 1, "disagree": 0}, "mean_difference": 0.025, "mean_absolute_difference_as_percent_of_the_mean_size": 15.8, "mean_absolute_difference_in_changes_between_members_as_percent_of_their_mean_size": 29.0}, "optB88-vdW against rev-vdW-DF2": {"on_each_member's_sign": {"agree": 2, "disagree": 0}, "on_each_pair's_order": {"agree": 1, "disagree": 0}, "mean_difference": -0.1, "mean_absolute_difference_as_percent_of_the_mean_size": 35.1, "mean_absolute_difference_in_changes_between_members_as_percent_of_their_mean_size": 38.7}, "RPBE against rev-vdW-DF2": {"on_each_member's_sign": {"agree": 2, "disagree": 0}, "on_each_pair's_order": {"agree": 1, "disagree": 0}, "mean_difference": -0.01, "mean_absolute_difference_as_percent_of_the_mean_size": 3.5, "mean_absolute_difference_in_changes_between_members_as_percent_of_their_mean_size": 6.5}}}, {"quantity": "the barrier, as the rise from the reactants to the highest of them, the top and the products, in eV", "methods_and_checks": ["Plane-wave PAW DFT. rev-vdW-DF2 made the structures and vibrations, from starts that learned potentials proposed, and r²SCAN+rVV10, optB88-vdW and RPBE are single points on those structures. optB88-vdW is close kin to rev-vdW-DF2, so their agreement shows little, and RPBE has no dispersion, so it binds large fragments too weakly. A star marks what is adsorbed. Each fragment is alone in its cell on a clean face, where a film that grows is crowded and rough. Energies are electronic, with no zero-point energy unless they say so. Against 15 barriers of small molecules on Ru, Rh, Ir and NiAl, derived from measurements (three are those of functionals that match molecular beams, one of them RPBE), the mean absolute error was 0.41 eV (46% of the mean size) in rev-vdW-DF2, 0.50 (55%) in r²SCAN+rVV10, 0.35 (39%) in optB88-vdW and 0.16 (18%) in RPBE. On average rev-vdW-DF2 put the 7 from the gas 0.56 eV (77%) too low, the 5 splittings on the surface 0.29 eV (31%) too low and the 3 recombinations 0.28 eV (22%) too high. In rev-vdW-DF2, 29 differences between them of over 0.2 eV (0.87 on average) were 58% off, and 86% had the right sign. So rev-vdW-DF2 missed our pass mark (0.2 eV and 25%, with differences under 50% off and 85% right in sign). RPBE met it. Trends between faces are barely tested. No measured case had a halogen, a precursor or a large ligand, or was on Mo or a silicide."], "members": [{"member": "ε-TaN(10-11)", "rev-vdW-DF2": 1.61, "r²SCAN+rVV10": 1.79, "optB88-vdW": 1.48, "RPBE": 1.34}, {"member": "θ-CuAl₂(001)", "rev-vdW-DF2": 1.12, "r²SCAN+rVV10": 1.34, "optB88-vdW": 0.97, "RPBE": 1.08}], "agreement": {"margin": 0.05, "all methods but RPBE": {"on_each_member's_sign": {"agree": 2, "disagree": 0}, "on_each_pair's_order": {"agree": 1, "disagree": 0}}, "all methods": {"on_each_member's_sign": {"agree": 2, "disagree": 0}, "on_each_pair's_order": {"agree": 1, "disagree": 0}}, "r²SCAN+rVV10 against rev-vdW-DF2": {"on_each_member's_sign": {"agree": 2, "disagree": 0}, "on_each_pair's_order": {"agree": 1, "disagree": 0}, "mean_difference": 0.2, "mean_absolute_difference_as_percent_of_the_mean_size": 14.7, "mean_absolute_difference_in_changes_between_members_as_percent_of_their_mean_size": 8.2}, "optB88-vdW against rev-vdW-DF2": {"on_each_member's_sign": {"agree": 2, "disagree": 0}, "on_each_pair's_order": {"agree": 1, "disagree": 0}, "mean_difference": -0.14, "mean_absolute_difference_as_percent_of_the_mean_size": 10.3, "mean_absolute_difference_in_changes_between_members_as_percent_of_their_mean_size": 4.1}, "RPBE against rev-vdW-DF2": {"on_each_member's_sign": {"agree": 2, "disagree": 0}, "on_each_pair's_order": {"agree": 1, "disagree": 0}, "mean_difference": -0.155, "mean_absolute_difference_as_percent_of_the_mean_size": 11.4, "mean_absolute_difference_in_changes_between_members_as_percent_of_their_mean_size": 46.9}}}]}